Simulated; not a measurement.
{"step": "cyclo[CCHCHCHCH]* → cyclo[CCCHCHCH]* + H*", "face": "TaSi₂(10-12)", "about": "Part of a network of reactions for the thermal atomic layer deposition of TaSi2 on itself. The slab was cut from the crystal at rev-vdW-DF2's lattice (a = 4.800, c = 6.586 Å), and is 7.6 Å thick, with its lowest 52% of atoms held and Si outermost. In rev-vdW-DF2 it had the lowest surface energy of 24 endings of 6 low-index faces that aren't polar, each in its smallest cell, at chemical potentials midway between those of the film's equilibria with its two neighbouring solids. In rev-vdW-DF2's tests of this slab with Cl, CO and an adatom, a finer k-mesh than the energies' moved an energy of adsorption by up to 0.009 eV (0.6%), a wider cell (where the site was the same) by 0.01 eV (0.7%), and more held layers by 0.06 eV (3.8%), where the percentages are of those energies' mean size.", "method": "Plane-wave PAW DFT in our DFT code. rev-vdW-DF2 made the structures and vibrations, from starts that learned potentials proposed, and r²SCAN+rVV10, optB88-vdW and RPBE are single points on those structures. optB88-vdW is close kin to rev-vdW-DF2, so their agreement shows little, and RPBE has no dispersion, so it binds large fragments too weakly. A star marks what is adsorbed. Each fragment is alone in its cell on a clean face, where a film that grows is crowded and rough. Energies are electronic, with no zero-point energy unless they say so. The slab is Ta27Si60, with its lowest 45 atoms held, in a cell of 1.53 nm² by 25 Å, with a dipole correction. Its k-mesh is 2×2 shifted for structures and 3×3 shifted for energies, which are extrapolated from a Gaussian smearing of 0.2 eV. Each energy had a search for lower electronic states. rev-vdW-DF2's also tested for a magnet, and the other methods have spin only where it found one. Wavenumbers are with the slab held still, so by the reduced mass the stretch of a bond to one of its atoms is too low, by up to about half where that atom is much the lighter. Reactants and products are each at their lowest found, and apart, from runs that aren't among those timed here. Atoms count as bonded within 1.22 times the sum of their covalent radii plus 0.1 Å, and hollows of different stacking aren't told apart.", "search": "The learned potential PET-MAD began 18 scans and 40 guesses with the bonds half made, and refined the lowest, which it also tried at 24 other places. Another learned potential climbed from 32 copies of the lowest tops. DFT tried 4 of the lowest paths, and a lower one may exist. Moves between sites and conformers are taken to be faster than the step. One calculator jumped between all these structures, which is the likely cause of any warning on its trajectory's energy.", "known_errors": ["Against 15 barriers of small molecules on Ru, Rh, Ir and NiAl, derived from measurements (three are those of functionals that match molecular beams, one of them RPBE), the mean absolute error was 0.41 eV (46% of the mean size) in rev-vdW-DF2, 0.50 (55%) in r²SCAN+rVV10, 0.35 (39%) in optB88-vdW and 0.16 (18%) in RPBE. On average rev-vdW-DF2 put the 7 from the gas 0.56 eV (77%) too low, the 5 splittings on the surface 0.29 eV (31%) too low and the 3 recombinations 0.28 eV (22%) too high. In rev-vdW-DF2, 29 differences between them of over 0.2 eV (0.87 on average) were 58% off, and 86% had the right sign. So rev-vdW-DF2 missed our pass mark (0.2 eV and 25%, with differences under 50% off and 85% right in sign). RPBE met it. Trends between faces are barely tested. No measured case had a halogen, a precursor or a large ligand, or was on Mo or a silicide.", "A random 162 steps were searched again on PET-MAD alone, about three times as hard and from another seed. In rev-vdW-DF2 its top was over 0.1 eV lower (about 14% of a typical barrier) in 24, and that much higher in 11. Only 10 of the lower ones were converged saddles that lead to the products, and those were at most 0.5 eV lower.", "As a test of the program alone, VASP made r²SCAN+rVV10 single points on the same structures for 1099 steps of smaller fragments without spin. Its barriers differed from our DFT code's by a mean 0.004 eV (0.6% of their mean size), and by at most 0.03."], "outcome": "The top is a saddle that was converged on DFT's forces, with a negative curvature along its mode. DFT relaxations from its two sides gave the structures before and after it. Those could stop at 0.05 eV/Å, so either may be a shelf and no true minimum.", "top_above_the_reactants_eV": {"rev-vdW-DF2": 0.92, "r²SCAN+rVV10": 1.0, "optB88-vdW": 1.01, "RPBE": 1.1, "range": "0.18 eV, 18% of their mean size (0.09 eV without RPBE)"}, "reaction_energy_eV": {"rev-vdW-DF2": -0.26, "r²SCAN+rVV10": -0.44, "optB88-vdW": -0.18, "RPBE": 0.03, "range": "0.47 eV, 207% of their mean size (0.26 eV without RPBE)", "signs": "too near zero to tell"}, "rates": {"about": "By transition-state theory, at kT/h over the highest in free energy of the top and the two sides, with no tunnelling, diffusion or count of equivalent paths. Where two fragments meet, a constant is per site, and is to be multiplied by both coverages. The adsorbate's atoms vibrate harmonically on a rigid slab, with imaginary modes and those under 50 cm⁻¹ raised to that, which understates the entropy of what is loosely bound.", "°C": [200, 300, 400], "forward": {"rev-vdW-DF2_zero_point_change_to_the_top_eV": -0.17, "rev-vdW-DF2_prefactor_over_the_top_at_300_°C_per_s": "8.9e+12", "log10_rate_constant_per_s": {"rev-vdW-DF2": [4.9, 6.4, 7.4], "r²SCAN+rVV10": [4.0, 5.7, 6.8], "optB88-vdW": [4.0, 5.6, 6.7], "RPBE": [3.0, 4.8, 6.1], "range": [1.9, 1.6, 1.3], "range_without_RPBE": [0.9, 0.8, 0.7]}}, "backward": {"rev-vdW-DF2_zero_point_change_to_the_top_eV": -0.09, "rev-vdW-DF2_prefactor_over_the_top_at_300_°C_per_s": "5.8e+13", "log10_rate_constant_per_s": {"rev-vdW-DF2": [2.1, 4.2, 5.7], "r²SCAN+rVV10": [-0.8, 1.8, 3.7], "optB88-vdW": [1.9, 4.0, 5.6], "RPBE": [3.2, 5.1, 6.5], "range": [4.0, 3.3, 2.8], "range_without_RPBE": [2.9, 2.4, 2.0]}}}, "in_rev-vdW-DF2": {"apart": {"cyclo[CCHCHCHCH]*": "C to 1 Si and 1 Ta; C to 1 Si; C to 1 Ta", "cyclo[CCCHCHCH]*": "C to 1 Si and 1 Ta (×2); C to 1 Ta (×3)", "H*": "H to 1 Si and 1 Ta"}, "along_the_path": {"before": {"eV_against_the_top_on_the_structures_mesh": -0.18, "parting_C2–H3_Å": 1.16, "bonded": "C to 1 Si and 1 Ta (×2); H to 1 Ta"}, "top": {"eV_against_the_top_on_the_structures_mesh": 0.0, "parting_C2–H3_Å": 1.48, "bonded": "C to 1 Si and 1 Ta (×2); H to 1 Ta"}, "after": {"eV_against_the_top_on_the_structures_mesh": -0.9, "parting_C2–H3_Å": 2.7, "bonded": "C to 1 Si and 1 Ta (×2); H to 1 Si and 1 Ta"}}, "at_the_top": {"bonds_to_the_slab_Å": {"C1–Si(s)": [1.96], "C1–Ta(s)": [2.44], "C2–Si(s)": [1.98], "C2–Ta(s)": [2.43], "H3–Ta(s)": [1.88]}, "own_bonds_Å": {"C1–C2": 1.51, "C2–C4": 1.45, "C4–H5": 1.09, "C4–C6": 1.39, "C6–H7": 1.09, "C1–C8": 1.43, "C6–C8": 1.41, "C8–H9": 1.09}, "bader_charge_e": -1.59, "bader_charges_e": {"C1": -0.82, "C2": -0.72, "H3": -0.13, "C4": -0.03, "H5": 0.06, "C6": -0.02, "H7": 0.05, "C8": -0.04, "H9": 0.05}, "work_function_eV": {"clean": 4.94, "with_it": 4.49}, "d_band_centre_of_the_bonded_atoms_when_clean_eV": 0.59, "largest_move_of_a_slab_atom_Å": 0.23, "wavenumbers_cm-1": "972i 84 142 199 233 278 360 554 622 698 757 802 844 858 912 963 1058 1085 1090 1171 1283 1379 1438 1534 3078 3106 3132", "structure_Å": "C1 0.00 0.00 0.42; C2 1.36 -0.62 0.63; H3 1.06 -2.07 0.49; C4 1.58 -0.62 2.06; H5 2.46 -1.05 2.54; C6 0.49 -0.05 2.70; H7 0.39 0.10 3.77; C8 -0.46 0.32 1.73; H9 -1.40 0.83 1.95; Ta(s) -1.14 -0.93 -1.54; Si(s) -0.16 1.60 -0.69; Ta(s) 1.87 -2.12 -1.21; Si(s) 2.68 0.39 -0.44"}}, "doubts": ["Some of these results are doubtful; see the notes after them."], "notes_on_the_results": {"doubts": ["cyclo[CCCHCHCH]* moves an atom of the slab by 1.06 Å, so it doesn't simply lie on the face as that was cut."]}, "run_times": ["a search for a fragment's poses with the learned potential PET-MAD (96 atoms): 1,340 s on 16 vCPUs (Intel Xeon).", "a search for a step's saddles with the learned potential PET-MAD (96 atoms): 838 s on 16 vCPUs (Intel Xeon).", "rev-vdW-DF2 search for a saddle and its ends in our DFT code, with the learned potential PET-MAD choosing the steps, 2 runs (96 atoms): 1,021 to 1,123 s each on 16 vCPUs (AMD EPYC, Intel Xeon).", "rev-vdW-DF2 relaxation of a slab in our DFT code (87 atoms): 36 s on 16 vCPUs (AMD EPYC).", "rev-vdW-DF2 single point on a slab in our DFT code, with a search for lower electronic states, 3 runs (87 to 96 atoms): 24 to 383 s each on 16 vCPUs (AMD EPYC).", "r²SCAN+rVV10 single point on a slab in our DFT code, with a search for lower electronic states, 2 runs (87 to 96 atoms): 135 to 284 s each on 16 vCPUs (AMD EPYC).", "optB88-vdW single point on a slab in our DFT code, with a search for lower electronic states, 2 runs (87 to 96 atoms): 43 to 101 s each on 16 vCPUs (AMD EPYC).", "RPBE single point on a slab in our DFT code, with a search for lower electronic states, 2 runs (87 to 96 atoms): 48 to 66 s each on 16 vCPUs (AMD EPYC).", "searches for saddles and their ends with a learned potential, and not DFT (96 atoms): 9 s on one shared H100.", "rev-vdW-DF2 force constants of an adsorbate by finite differences in our DFT code, 2 runs (96 atoms): 457 to 776 s each on 16 vCPUs (AMD EPYC)."]}